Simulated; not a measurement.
{"formula": "SiO2", "space_group": "C2/c", "property": "relaxed structure and formation energy", "method": {"name": "r²SCAN", "program": "dft", "known_error": "On oxides and halides in our tests, it missed measured formation enthalpies by 0.07 eV per atom and volumes by 1% on average. Its competing phases and elements may have used any of our builds. Put on one zero, their energies agreed within 0.13 meV per atom in nine of ten, but about one magnetic run in fifty ended in another state."}, "notes": ["A learned potential took the relaxation's first steps, and DFT finished it. No distortion of lower symmetry was looked for, except any that an order of spins or orbitals brings, so the crystal may be unstable against one.", "The hull is built from a list of measured and predicted phases of these elements, in the same method. Most of those were relaxed by a learned potential and then loosely by DFT, which in a few left the potential's cell as it was.", "A label such as O1 counts that element's sites, in the structure's order.", "A crystal with this formula and space group has been made, but this one began from another, predicted structure, and needn't have the same arrangement of atoms.", "The formation energy is relative to diamond Si and O₂ molecules.", "The gap in r²SCAN is typically 20 to 30% too narrow, by our tests."], "structure": {"cell": {"a": 10.795, "b": 8.566, "c": 5.103, "beta": 114.13}, "sites": [["Si", "8f", 0.1575, 0.1003, 0.8659], ["O", "4c", 0.25, 0.25, 0], ["O", "4e", 0, 0.8488, 0.25], ["O", "8f", 0.1902, 0.0355, 0.6043]], "relaxed_in": "r²SCAN", "before_relaxation": {"source": "a calculated one from the Alexandria database", "space_group": "C2/c", "cell": {"a": 10.902, "b": 8.692, "c": 5.182, "beta": 114.77}, "sites": [["Si", "8f", 0.1583, 0.0996, 0.8729], ["O", "4c", 0.25, 0.25, 0], ["O", "4e", 0, 0.8505, 0.25], ["O", "8f", 0.1926, 0.0309, 0.6188]]}}, "values": {"formation_energy_eV_per_atom": -3.002, "energy_above_hull_meV_per_atom": 19, "cohesive_energy_eV_per_atom": 6.45, "band_gap_eV": 6.43, "gap_is_direct": false, "least_direct_gap_eV": 6.48, "density_g_per_cm3": 1.85, "volume_Å3_per_atom": 17.94, "magnetic_order": "none", "dimensions_of_bonding": 3, "is_polar": false, "nearest_neighbours_Å": {"Si–O": 1.6}, "neighbours": {"Si": "4 O (1 at 1.60, 2 at 1.61 and 1 at 1.62 Å) [SiO₄ tetrahedron]", "O1": "2 Si at 1.60 Å (180° apart)", "O2": "2 Si at 1.62 Å (149° apart)", "O3": "2 Si at 1.61 Å (145° apart)"}, "shortest_distances_of_other_pairs_Å": {"Si–Si": 3.08}, "lowest_mixture_of_other_formulas": [{"formula": "Si6O13", "space_group": "C2/m", "share_of_atoms": 0.745, "formation_energy_eV_per_atom": -2.693, "structure_is_from": "the Materials Project"}, {"formula": "Si5O8", "space_group": "P1", "share_of_atoms": 0.255, "formation_energy_eV_per_atom": -2.453, "structure_is_from": "the Materials Project"}], "energy_above_that_mixture_meV_per_atom": -370}, "measured": ["Measured on SiO2 (phase not stated): band gap 8.95 eV.", "Measured on SiO2 (phase not stated): band gap 9.0 eV (300 K).", "Measured on SiO2 (phase not stated): band gap 8.8 eV.", "Measured on SiO2 (phase not stated): cohesive energy 1864.9 kJ/mol (298 K).", "Measured on SiO2 (phase not stated): cohesive energy 424 kcal/mol.", "Measured on SiO2 (phase not stated): cohesive energy 1864.9 kJ/mol, or 6.4428 eV per atom (enthalpy of atomisation at 298 K).", "Measured on SiO2 (hexagonal quartz-like): density 2.65 g/cm³.", "Measured on SiO2 (amorphous, fused quartz): density 2200 kg/m³ (298 K).", "Measured on SiO2 (hexagonal): density 2650 kg/m³ (298 K).", "Measured on SiO2 (phase not stated): formation enthalpy -910.9 kJ/mol (298 K).", "Measured on SiO2 (phase not stated): formation enthalpy -910.7 kJ/mol (298 K).", "Measured on SiO2 (phase not stated): formation enthalpy -217.7 kcal/mol (298 K, crystalline).", "Measured on SiO2 (P42/mnm): optical gap 8.75 eV (single crystal, 290 K, optical absorption threshold).", "Measured: volume 17.22 Å³/atom (diffraction)."], "notes_on_the_results": {"notes": ["Through its 4 O, Si shares corners with 4 Si (Si–O–Si 145 to 180°).", "The crystal lies 19 meV per atom above another structure of this formula, a measured one (COD 9005017) in space group P3_221. That structure has a formation energy of −3.021 eV per atom and 12.6 Å³ per atom, and is listed with 9 atoms in its primitive cell. On its own mesh of k-points, that structure's gap is 6.6 eV in r²SCAN.", "No moments survive from a start with parallel spins.", "The band gap is indirect, from the zone-boundary point k = (0.5, 0.5, −0.5) to Γ. The least direct gap lies at Γ. Here k is in the reciprocal axes of the conventional cell."]}, "run_times": {"relaxation_and_ground_state": ["The learned potential PET-MAD, first guess at the structure, which DFT may not use (12 atoms): 11 s on 4 vCPUs (AMD EPYC).", "r²SCAN single point, 2 runs (12 atoms): 11 s (180 k-points) and 15 s (45 k-points, spin-polarised) on 4 vCPUs (Intel Xeon).", "r²SCAN relaxation (12 atoms, 45 k-points, 6 steps): 18 s on 4 vCPUs (Intel Xeon).", "r²SCAN single point with band energies (12 atoms, 45 k-points, bands at 78 k-points): 3 s on 16 vCPUs (AMD EPYC).", "r²SCAN single point with band energies (12 atoms, 45 k-points, bands at 19 k-points): 11 s on 4 vCPUs (Intel Xeon).", "Together these used 5.2 vCPU-minutes."]}}